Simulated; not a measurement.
{"formula": "Ca2InRuO6", "space_group": "P2_1/c", "property": "altermagnetism and spin splitting", "method": {"name": "r²SCAN", "program": "dft", "known_error": "Its classing of a given order agreed with a second analysis for all 137 antiferromagnets in our tests, so it is as sure as the calculated order and structure."}, "notes": ["These values belong to the calculated collinear order, which may well not be the real one, and another order would have others.", "The remaining notes are on the crystal's structure and ground state.", "r²SCAN can choose the wrong magnetic order, or give one to a crystal that really has none."], "caution": "The crystal's structure or ground state is in some doubt; see the notes after the results.", "structure": {"cell": {"a": 5.462, "b": 5.677, "c": 9.534, "beta": 124.8}, "sites": [["Ca", "4e", 0.2644, 0.0587, 0.7486], ["In", "2a", 0, 0, 0], ["Ru", "2d", 0.5, 0, 0.5], ["O", "4e", 0.1575, 0.039, 0.2628], ["O", "4e", 0.2611, 0.6884, 0.0516], ["O", "4e", 0.3756, 0.2138, 0.0585]], "relaxed_in": "r²SCAN", "starting_structure": "a calculated one from the Alexandria database"}, "values": {"is_altermagnet": false, "largest_spin_moment_within_a_sphere_μB": 1.59, "best_other_order_less_best_altermagnet_meV_per_magnetic_atom": -2.3}, "ground_state": {"method": "r²SCAN", "program": "dft", "energy_above_hull_meV_per_atom": 0, "magnetic_order": "antiferromagnetic"}, "notes_on_the_results": {"notes": ["In the calculated order, spins are opposed in all of the Ru–Ru pairs at 5.46 Å and in half at 5.55 Å. The real crystal's pattern can be another.", "It isn't an altermagnet, since a translation takes one spin's atoms to the other's, which makes the two spins' bands the same at every k-point. Of the orders that were searched, the best altermagnet lies 2.3 meV per Ru higher. That compares the best order of each sort on the structure and k-points of the search's rougher runs, and so leaves out what each gains by relaxing. The two oppose about the same shares of the near pairs of spins, so a list of orders by those shares may show them as one.", "The remaining notes are on the crystal's structure and ground state.", "Without a U, the gap in r²SCAN of a compound with moments on an open d shell can be several times too narrow.", "The ground state leaves out spin–orbit coupling, which is strong on Ru, and can change or remove the moments, and with them the order and any gap."]}}